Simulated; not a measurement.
{"formula": "Y3Cu4Ge4", "space_group": "Immm", "property": "electron–phonon coupling and superconductivity", "method": {"name": "Harmonic phonons and their coupling to the electrons by linear response in r²SCAN, without spin–orbit coupling, and then the isotropic Eliashberg equations, with an assumed μ* of 0.13, the conventional value (arXiv:cond-mat/9604124), which we take at the phonons' root mean square energy", "program": "dft", "known_error": "In our tests on 39 superconductors it gave 0.3 to 5.5 times the measured transition temperature, and typically 1.3 times, on 20 its λ was typically 1.5 times the value inferred from experiment, and a few metals that hardly superconduct, or don't, got transitions of up to 12 K."}, "notes": ["The mesh of phonons stands for a supercell 13 Å wide. The electrons' smearing of 0.4 eV, with which the phonons were calculated, can hide a weak charge-density wave. For the sums over the Fermi surface, the phonons and their coupling were interpolated onto a much denser mesh.", "A transition temperature of zero means that none was found down to 0.1 K."], "caution": "Some of these results are doubtful; see the notes after them.", "values": {"electron_phonon_coupling_lambda": 0.18, "lambda_by_the_element_that_moves": {"Y": 0.05, "Cu": 0.07, "Ge": 0.06}, "three_lowest_branches_share_of_lambda_percent": 18, "most_strongly_coupled_share_of_the_zone_that_gives_half_of_lambda_percent": 28, "superconducting_temperature_K": 0.0, "superconducting_temperature_at_other_mu_star_K": {"0.10": 0, "0.16": 0}, "superconducting_temperature_anisotropic_K": 0.0, "sommerfeld_coefficient_with_phonon_enhancement_mJ_per_K2_per_mol_of_formula_units": 5.7, "states_of_both_spins_at_fermi_level_per_eV_per_atom": 0.19, "plasma_energy_eV": 3.2, "root_mean_square_fermi_speed_1e6_m_per_s": 0.61, "coupling_weighted_logarithmic_mean_phonon_energy_meV": 15, "coupling_weighted_root_mean_square_phonon_energy_meV": 18, "lambda_times_mean_square_phonon_energy_meV2": 58, "phonon_energy_below_which_half_of_lambda_lies_meV": 17, "highest_phonon_energy_meV": 31}, "structure": {"cell": {"a": 4.184, "b": 6.628, "c": 13.88}, "sites": [["Y", "2a", 0, 0, 0], ["Y", "4j", 0.5, 0, 0.3693], ["Cu", "8l", 0, 0.3119, 0.3314], ["Ge", "4h", 0, 0.1907, 0.5], ["Ge", "4i", 0, 0, 0.2169]], "relaxed_in": "r²SCAN", "starting_structure": "a calculated one from the Materials Project"}, "ground_state": {"method": "r²SCAN", "program": "dft", "energy_above_hull_meV_per_atom": 0, "magnetic_order": "none"}, "notes_on_the_results": {"notes": ["With an eighth of the points on the mesh for the Fermi surface, λ comes out within 1%. The full mesh's density of states is within 3% of the converged one. The phonons' own mesh wasn't refined. The phonons were calculated directly at none of the wavevectors that would double the primitive cell, so an instability there could be missed."]}, "run_times": {"this_property": ["r²SCAN single point, 2 runs (11 atoms): 7 s (48 k-points) and 32 s (480 k-points) on 4 vCPUs (Intel Xeon).", "r²SCAN relaxation (11 atoms, 192 k-points, 4 steps): 18 s on 16 vCPUs (Intel Xeon).", "r²SCAN DFPT electron–phonon coupling with its ground state, Boltzmann resistivity and Eliashberg equations (11 atoms, 243 k-points, 9-point q-mesh, 4,608-point fine k- and q-mesh): 65 min on 60 vCPUs (Intel Xeon).", "Together these used 65 vCPU-hours."]}}